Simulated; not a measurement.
{"formula": "NaNbO3", "space_group": "Pbcm", "property": "relaxed structure and ground state", "method": {"name": "AM05", "program": "VASP 6.6.1", "in_general": "The crystal is relaxed with density functional theory in VASP, a plane-wave PAW code, using AM05, a GGA functional, with spin. DFT starts from a learned potential's guess (PET-MAD or PET-OMat) where that lies near the starting structure, and from the starting structure too where the guess goes far. A few collinear magnetic orders are tried wherever a moment survives, and the relaxation keeps the starting symmetry unless such an order lowers it. All this is at 0 K, for perfectly ordered crystals, without zero-point energy, spin–orbit coupling, a Hubbard U or long-range dispersion forces. VASP gives the energies, forces and stresses, and our own optimiser moves the atoms and the cell, with the stress corrected for the finite cutoff."}, "values": {"volume_Å3_per_atom": 11.97, "density_g_per_cm3": 4.55, "band_gap_eV": 2.35, "least_direct_gap_eV": 2.35, "magnetic_order": "none"}, "structure": {"cell": {"a": 5.522, "b": 5.589, "c": 15.51}, "sites": [["Na", "4c", 0.2576, 0.25, 0], ["Na", "4d", 0.2586, 0.207, 0.25], ["Nb", "8e", 0.2445, 0.7244, 0.1252], ["O", "4c", 0.6903, 0.25, 0], ["O", "4d", 0.1901, 0.7711, 0.25], ["O", "8e", 0.0372, 0.0405, 0.1099], ["O", "8e", 0.4627, 0.0301, 0.6405]], "relaxed_in": "AM05", "starting_structure": "a measured one from the Crystallography Open Database", "before_relaxation": {"space_group": "Pbcm", "cell": {"a": 5.501, "b": 5.562, "c": 15.537}, "sites": [["Na", "4c", 0.229, 0.25, 0], ["Na", "4d", 0.229, 0.217, 0.25], ["Nb", "8e", 0.2531, 0.7344, 0.1251], ["O", "4c", 0.678, 0.25, 0], ["O", "4d", 0.213, 0.778, 0.25], ["O", "8e", 0.035, 0.022, 0.113], ["O", "8e", 0.477, 0.051, 0.651]]}}, "measured": ["Measured at an unlisted temperature: a = 5.501 Å, b = 5.562 Å and c = 15.537 Å (Mishchuk et al., Inorganic Materials, 2004; COD 9014348). The relaxed volume is 0.7% larger. In the measured cell, the relaxed fractional coordinates put every atom within 0.22 Å of its measured place."], "notes_on_the_results": {"notes": ["Relaxed NaNbO₃: space group Pbcm, 40 atoms in the primitive cell, 11.97 Å³ per atom, 4.55 g/cm³", "Neighbours: Na1 has 9 O (3 at 2.39 to 2.40 and 6 at 2.75 to 2.86 Å) [3 more O at 3.10 to 3.13 Å]. Na2 has 10 O (8 at 2.47 to 2.66 and 2 at 3.06 to 3.18 Å) [2 more O at 3.30 Å]. Nb has 6 O at 1.88 to 2.13 Å [NbO₆ octahedron, uneven bonds, angles 83 to 98°]. O1 has 2 Nb at 1.98 Å (159° apart) and 3 Na (1 at 2.39 and 2 at 2.81 Å). O2 has 2 Nb at 1.98 Å (157° apart) and 4 Na (2 at 2.47 to 2.50 and 2 at 3.06 to 3.18 Å). O3 and O4 have 2 Nb (1 at 1.88 and 1 at 2.12 to 2.13 Å) (153 to 163° apart) and 3 Na at 2.40 to 2.86 Å. The shortest Na–Nb distance is 3.29 Å, Na–Na 3.86 Å and Nb–Nb 3.87 Å.", "DFT ends in this structure both from the starting structure and from a learned potential's guess.", "Elemental O couldn't be calculated in AM05, so there is no formation energy.", "Magnetism: no moments survive from a start with parallel spins.", "Band gap (AM05): 2.35 eV, direct, at Γ. The valence bands are as high at the zone-boundary point k = (0.5, 0.5, 0), to within 0.01 eV. Here k is in the reciprocal axes of the conventional cell."]}, "run_times": {"this_calculation": ["The learned potential PET-MAD, first guess at the structure, which DFT may not use (40 atoms): 10 s on 4 vCPUs (AMD EPYC).", "VASP, AM05 single point, 3 runs (40 atoms): from 5.8 min (50 k-points) to 15 min (12 k-points, spin-polarised, light settings) on 32 vCPUs, summing to 33 min.", "The learned potential PET-OMat, finite-difference Hessian to precondition DFT's relaxation, 2 runs (40 atoms): 16 to 18 s each on 4 vCPUs (AMD EPYC).", "VASP, AM05 relaxation, 2 runs (40 atoms): 8.9 min (12 k-points, 5 steps) and 25 min (9 k-points, 15 steps) on 32 vCPUs (AMD EPYC).", "VASP, AM05 single point with band energies (40 atoms, 18 k-points, bands at 94 k-points): 25 min on 32 vCPUs (AMD EPYC).", "Together these used 49 vCPU-hours."]}}